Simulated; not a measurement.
{"formula": "BiMnO3", "space_group": "Pnma", "property": "refractive index and optical absorption", "method": {"name": "r²SCAN+U by independent particles, moved to HSE06's gap, without excitons, local fields, phonons or spin–orbit coupling", "program": "dft", "known_error": "We have no test on magnets, and in our tests on 54 other crystals with direct gaps over 1.2 eV, it missed the refractive index measured below the gap by 3% on average."}, "notes": ["HSE06 can hold up moments and open a false gap in a compound that is really a metal, as many with one d electron or a mixed valence are.", "The onsets share the error of HSE06's gap. In our tests on 44 magnetic insulators of 3d metals, HSE06 missed the measured gap, mostly an edge of absorption, by 0.7 eV on average, and was usually too wide.", "Coordinates of k are in the reciprocal axes of the conventional cell.", "The remaining notes are on the crystal's structure and ground state.", "In our tests on oxides, the gap in r²SCAN with a U missed measured ones by 0.5 eV on average, and was about as often too wide as too narrow.", "r²SCAN+U can choose the wrong magnetic order, or give one to a crystal that really has none."], "caution": "Some of these results are doubtful; see the notes after them.", "structure": {"cell": {"a": 5.671, "b": 7.669, "c": 5.569}, "sites": [["Bi", "4c", 0.0389, 0.25, 0.4972], ["Mn", "4a", 0, 0, 0], ["O", "4c", 0.4715, 0.25, 0.6014], ["O", "8d", 0.2116, 0.5457, 0.6713]], "relaxed_in": "r²SCAN+U (U = 1.7 eV on Mn)", "starting_structure": "a calculated one from the Materials Project"}, "values": {"refractive_index_at_long_wavelengths": 2.67, "electronic_permittivity": 7.11, "refractive_index_at_589_nm": 3.02, "refractive_index_at_589_nm_by_polarisation": {"along a": 3.18, "along b": 2.9, "along c": 2.99}, "birefringence_at_long_wavelengths": 0.111, "birefringence_at_589_nm": 0.279, "abbe_number": null, "onset_of_direct_absorption_at_1_per_μm_eV": 2.17, "onset_above_band_gap_eV": 0.54, "onset_of_direct_absorption_at_10_per_μm_eV": 2.52, "direct_absorption_at_589_nm_per_μm": 0.42, "efficiency_of_an_ideal_solar_cell_0.5_μm_thick_by_direct_absorption_percent": 19.0}, "ground_state": {"method": "r²SCAN+U", "program": "dft", "energy_above_hull_meV_per_atom": 32, "magnetic_order": "ferromagnetic"}, "notes_on_the_results": {"notes": ["Every transition is moved up by 1.25 eV, which makes the least direct gap 1.67 eV, as in HSE06. The band gap in HSE06 is 1.63 eV, and without phonons nothing is absorbed between the two.", "The transition across r²SCAN+U's least direct gap, at a point near k = (0, 0, 0.29), is weak: its Kane energy 2|p|²/m is 0.01 eV, as a mean over polarisations (0.00 along a, 0.04 along b and 0.00 along c). No transition at that point up to 3.0 eV higher has a mean Kane energy of 1 eV.", "Direct absorption that is under 1 per μm, but can still matter in a thick piece, begins at the least direct gap of 1.67 eV.", "Some polarisation reaches 1 per μm at 1.68 eV, but from 1.79 to 2.15 eV none does, and only at 2.27 eV do they all. By axis, it is first reached at 2.15 eV along a, 1.68 eV along b and 2.18 eV along c. In between, the strongest absorption falls back to 0.45 per μm, at 2.11 eV.", "Up to 9 eV, the mean ε₂, smoothed, has peaks of 7.1 at 3.1 eV and 10 at 6.6 eV.", "Light of 589 nm lies above the direct gap, so the index there is the real part of a complex one, which we haven't tested and which can change fast with the wavelength. The mean index rises by 0.3377 from 656 to 486 nm, for an Abbe number of 6.0, which doesn't count, since the crystal absorbs at or near those wavelengths.", "Sunlight (AM1.5G) offers 24.5 mA/cm² above the band gap of 1.63 eV, of which a film 500 nm thick on a mirror, with no reflection at its front, absorbs 15.6. With only the radiative loss of a perfect absorber with that gap, a film's efficiency would be 19.0%. That is as uncertain as the absorption near the edge.", "The shift exceeds the gap that it corrects, so the strength of the absorption near the edge is uncertain. Where that absorption is strong, the index is uncertain too, even at long wavelengths. In a magnet one shift for all transitions is crude, and those within an ion's own shell, which colour many such crystals, are missing. If p, d or f levels of Bi form a band edge, spin–orbit coupling mixes them, which can brighten a weak or forbidden transition, though not one that parity forbids, and can shrink the spread between polarisations.", "A weaker band lies below the main absorption, and the onset at 1 per μm may be either's.", "The remaining notes are on the crystal's structure and ground state.", "Another structure of this formula, one from the Materials Project in space group C2/c, lies 11 meV per atom below the crystal."]}, "run_times": {"this_property": ["HSE06 single point with band energies (20 atoms, 36 k-points, bands at 5 k-points, spin-polarised): 41 s on 16 vCPUs (AMD EPYC).", "r²SCAN+U single point with independent-particle optics, 2 runs (20 atoms, 160 k-points, spin-polarised): 33 s (1 k-point for the optics, 44 empty bands) and 11 min (75 empty bands) on 16 vCPUs (AMD EPYC).", "Together these used 3.3 vCPU-hours."]}}